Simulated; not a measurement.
{"film": "amorphous In–Zn oxide (In:Zn = 1:2)", "defect": "one H in an oxygen vacancy", "method": "Plane-wave PAW DFT in VASP 6.6.1, with the potentials In_d, Ga_d_GW, Zn, O and H, at 450 eV, in a periodic amorphous cell of about 72 metal atoms, made self-consistent at the one k-point (¼, ¼, ¼). Each run begins with a rough one in PBEsol, which in a charged cell gives a BRMIX warning, as it starts from neutral atoms. Every run is a single point at a structure that r²SCAN relaxed in our DFT code, in a cell that a learned potential had quenched. A defect's structure is a minimum from a search about one site. It needn't be the lowest there, nor its charge the stable one. The cell has one defect for about 100 O, and a uniform background cancels any charge. Its O are matched to the perfect film's by the least movement, which also names any vacant site, and a distance from the defect is from the nearest of that site and its H. r²SCAN and LAK are meta-GGAs, and HSE06 is a screened hybrid. A quadrupole coupling, as NMR sees it, is C_Q = eQV_zz/h, where V_zz is the largest principal value in size of the electric field gradient at the nucleus, with the atoms at rest and no spin. η is that tensor's asymmetry, from 0 to 1, and near 1 the sign of C_Q means little. Q is 2.85783 for ²H, −25.58 for ¹⁷O, 772 for ¹¹⁵In, 107 for ⁷¹Ga and 122 for ⁶⁷Zn, in mb (Pyykkö, Mol. Phys. 116, 1328, 2018), the last good to 8%. The cores are frozen, so their polarisation is left out. The atoms described are any H, any hydroxyl's O, the nearest metal to any H on metal and, where electrons are trapped, the nearby metal or pair of metals whose spheres gain most s electrons in r²SCAN. Beside an H, those must also match the metals that hold the electrons in our DFT code. If that leaves no O or no metal, the most changed one is added, which is that within 4 Å whose 1s level the defect moves most, up or down. In, Ga and Zn count as bonded to O within 2.65, 2.35 and 2.5 Å, and to H within 2.45, 2.2 and 2.25, and H to O within 1.3.", "film's_making": "The film is modelled by 7 cubic, periodic and stoichiometric cells of 156 atoms, with no surface and no hydrogen of their own. A learned potential cooled each from a melt, at 10 K/ps from 1,900 to 700 K, at no pressure. 1 more of this film's cells was dropped for beginning to crystallise. r²SCAN relaxed the cells to zero pressure, though a cube keeps a shear stress of about 1 GPa, and aged them: it put a vacancy (neutral, and +2) or a proton at each O, or a hydride beside each metal atom, relaxed, undid that and relaxed again, and kept any form that was over 0.04 eV lower with no O–O or metal–metal bond. A wider search can still find lower ones. A sputtered or ALD film isn't made so, and its structure may differ.", "known_errors": "Against PySCF's r²SCAN with all electrons in 11 small molecules, the gradients at In, Ga and Zn were on average 10 to 12% too small with the usual potentials, and 2 to 4% with semicore ones, which free the next s and p shells. With either they were about 4% too small at O, and 3% too large at H. In four cells of amorphous InGaZnO₄, semicore potentials raised In's by 10%, Ga's by 9% and Zn's by 4%. No value here is corrected for that. In five defects' cells with the usual potentials, a cutoff of 600 eV or four k-points moved an element's in r²SCAN by under 1% on average. No larger cell was tried, and no second code has repeated a film.", "lab_check": "Against seven measured couplings of Zn, Ga and O in crystalline oxides and hydroxides, r²SCAN's median miss was 20%, which misses our bar of 15%, LAK's 20% and HSE06's 18%. r²SCAN's were 20 to 26% too small at three Ga, 43% at the one Zn, and up to 17% too large at three O. With semicore potentials, which we tried afterwards, its median miss was 18%. We found none at In or H, or in a film.", "series": "Quadrupole couplings: single H atoms in oxygen vacancies in amorphous In–Zn oxide (In:Zn = 1:2)", "cell": {"name": "cell 4, site 102", "atoms_with_no_defect": "In24 Zn48 O84", "side_Å": 12.48, "film's_density_g/cm³": 6.17}, "charge": "+1", "hydrogen_is": "H on metal", "metals_about_the_vacant_site_in_the_perfect_film": "Zn5", "atoms_within_4_Å_of_the_defect_or_described_below,_by_their_numbers_in_this_cell,_xyz_in_Å": "the vacant site: 0.22 0.49 0.05; H 155: 0.00 0.00 0.00; Zn 40: 0.75 -1.32 0.68; Zn 53: -1.58 0.02 -0.52; Zn 26: 2.22 0.98 0.37; O 132: 1.65 1.20 -1.58; O 152: 1.41 0.26 2.05; Zn 58: -0.48 0.46 2.38; Zn 31: 0.28 2.48 -1.44; O 134: -1.11 -0.19 -2.46; O 87: -2.38 1.63 0.21; O 124: -1.07 -1.35 2.37; O 109: -2.39 -1.76 -0.42; O 128: 0.50 3.59 0.18; O 147: 0.08 -3.13 0.27; O 136: 2.48 -1.99 0.21; In 5: 0.93 -0.41 -3.04; O 79: -1.04 2.22 2.74; In 16: -1.39 3.46 1.09; Zn 39: -1.65 -3.15 1.00; O 148: 3.09 2.31 1.59; O 106: -1.27 2.87 -2.40; O 100: 4.08 0.50 -0.34; In 10: -1.92 -2.24 -2.56; O 139: 0.33 -2.50 -3.05", "nuclei": [{"nucleus": "²H of atom 155", "is": "an H on metal", "neighbours_(and_how_many_O_each_metal_has)": "Zn at 1.66 Å (4 O), Zn at 1.67 Å (3 O); nearest O at 2.50 and 2.58 Å", "C_Q_MHz": {"r²SCAN": 0.063, "LAK": 0.064, "HSE06": 0.065}, "η": {"r²SCAN": 0.41, "LAK": 0.41, "HSE06": 0.41}}, {"nucleus": "¹⁷O of atom 100", "is": "the most changed O within 4 Å", "neighbours_(and_how_many_O_each_metal_has)": "Zn at 1.87 Å (4 O), Zn at 2.05 Å (4 O), In at 2.12 Å (6 O), In at 2.13 Å (6 O)", "from_the_defect_Å": 3.88, "in_the_perfect_film": "Zn at 1.87 Å (4 O), Zn at 1.99 Å (4 O), In at 2.15 Å (6 O), In at 2.17 Å (6 O)", "moved_from_there_Å": 0.22, "in_the_perfect_film_in_r²SCAN": {"C_Q_MHz": 0.99, "η": 0.34}, "C_Q_MHz": {"r²SCAN": -1.27, "LAK": -1.18, "HSE06": -1.34}, "η": {"r²SCAN": 0.59, "LAK": 0.45, "HSE06": 0.7}}, {"nucleus": "⁶⁷Zn of atom 40", "is": "the nearest metal to an H on metal", "neighbours": "O at 1.92, 1.97, 2.20 and 2.48 Å; H at 1.66 Å; nearest metal Zn at 2.75 Å", "from_the_defect_Å": 1.66, "in_the_perfect_film": "O at 1.91, 1.91 and 1.93 Å; nearest metal Zn at 2.77 Å", "moved_from_there_Å": 0.41, "in_the_perfect_film_in_r²SCAN": {"C_Q_MHz": 46.3, "η": 0.34}, "C_Q_MHz": {"r²SCAN": 29.0, "LAK": 29.6, "HSE06": 29.6}, "η": {"r²SCAN": 0.41, "LAK": 0.43, "HSE06": 0.45}}], "other_atoms_within_4_Å": {"columns": "the atom (and its neighbours), its distance from the defect in Å, C_Q in MHz in the perfect film in r²SCAN, the same here in r²SCAN, LAK and HSE06, and η here in r²SCAN", "rows": ["Zn 53 (3 O and 1 H, was 4 O) 1.67 22.0 -14.5 -14.5 -15.0 0.82", "Zn 26 (4 O) 2.09 25.5 22.8 23.3 23.2 0.62", "O 132 (In2Zn2) 2.29 2.84 2.56 2.40 2.64 0.15", "O 152 (InZn3) 2.34 -2.21 3.19 2.95 3.38 0.84", "Zn 58 (3 O, was 4 O) 2.43 25.8 51.5 52.4 52.2 0.33", "Zn 31 (3 O, was 4 O) 2.49 27.1 53.8 54.8 54.6 0.43", "O 134 (In3Zn) 2.70 2.05 2.23 2.12 2.29 0.65", "O 87 (In2Zn2) 2.85 -1.97 -1.72 -1.67 -1.75 0.77", "O 124 (Zn5, was Zn4) 2.93 2.37 2.70 2.61 2.76 0.73", "O 109 (In2Zn2) 3.00 -3.27 -3.12 -2.91 -3.34 0.87", "O 128 (InZn3) 3.12 2.65 3.03 2.84 3.17 0.55", "O 147 (InZn3) 3.14 1.24 1.68 1.58 1.76 0.77", "O 136 (InZn3) 3.19 -1.19 1.46 1.33 1.62 0.78", "In 5 (5 O) 3.20 -132 -164 -162 -170 0.64", "O 79 (In2Zn2) 3.43 -2.21 -2.22 -2.12 -2.29 0.56", "In 16 (5 O) 3.53 -122 -111 -110 -116 0.07", "Zn 39 (5 O) 3.70 -31.8 -32.2 -32.8 -33.4 0.53", "O 148 (In2Zn2) 3.72 -1.67 -2.14 -2.06 -2.30 0.60", "O 106 (InZn2) 3.73 4.57 4.23 3.98 4.44 0.75", "In 10 (6 O) 3.91 -154 -135 -134 -142 0.96", "O 139 (In2Zn2) 3.96 3.42 3.17 3.05 3.27 0.44"]}, "run_times": ["r²SCAN ground state, with core levels and field gradients, in VASP, 2 runs (156 atoms): 599 to 675 s each on 16 vCPUs (AMD EPYC, Intel Xeon).", "LAK ground state, with core levels and field gradients, in VASP (156 atoms): 661 s on 16 vCPUs (Intel Xeon).", "HSE06 ground state, with core levels and field gradients, in VASP (156 atoms): 2,700 s on 16 vCPUs (AMD EPYC)."]}